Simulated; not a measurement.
{"series": "recombinative desorption, as the site changes (reaction: Cl* + H* → HCl(g); crystal: Si; face: (001)-2×1; cover of the other sites: H; top layers: with its top two layers of Ge)", "what_changes": "the site", "about": "These values are gathered from the members' own records, and the series may have further members that aren't given here. A pair of members is compared in the methods that have both. The methods disagree on it if two put it in opposite orders, each by more than any stated margin, and it's otherwise too close to tell if one is within that margin. Signs are counted likewise. A percentage is null where the mean size is within the margin. Agreement between methods doesn't show that they're right.", "quantities": [{"quantity": "the barrier from the lowest earlier minimum on the surface to the saddle, in eV", "methods_and_checks": [{"for": ["at neighbouring atoms of two dimers in one row (Ge–Cl and Ge–H)", "at the two atoms of one dimer (Ge–Cl and Ge–H)", "with both atoms from the first of two neighbouring top atoms that aren't dimerised (GeH–Cl and GeH–H)"], "about": "Plane-wave PAW DFT on slabs in the DFT code, with no zero-point terms. A learned potential proposed the structures, r²SCAN+rVV10 converged them, and any other method is a single point on those. This sort of step missed our check against measurements. Against 6 measured barriers to the desorption of H₂ from Si, Ge and diamond, and of HCl and HBr from Ge, with zero-point terms added and the lowest of our mechanisms for each, r²SCAN+rVV10 was off by 0.33 eV on average (15% of their mean size), and too high in 4. On the same structures the error was 0.34 eV (15%) in HSE06-D3(BJ), 0.43 eV (19%) in rev-vdW-DF2, 0.49 eV (21%) in RPBE. Of 8 differences over 0.3 eV between those cases, r²SCAN+rVV10 had the right sign in 8, and was off by 0.63 eV (39%) on average. Most of the references rest on desorption peaks with an assumed prefactor, and are uncertain by about 15%. The largest misses, on diamond, are each for one mechanism. RPBE has no dispersion term, so can put a state that dispersion binds, as it does a large adsorbed molecule, far too high. The methods' agreement is therefore also counted without it. A value “on a cluster” is a hybrid's on the slab, corrected to the named method on a cluster that is cut from it, and so isn't independent of that hybrid's."}, {"for": ["with one atom from each of two neighbouring top atoms that aren't dimerised (GeH–Cl and GeH–H)"], "about": "Plane-wave PAW DFT on slabs in the DFT code, with no zero-point terms. A learned potential proposed the structures, r²SCAN+rVV10 converged them, and any other method is a single point on those. This sort of step missed our check against measurements. Against 6 measured barriers to the desorption of H₂ from Si, Ge and diamond, and of HCl and HBr from Ge, with zero-point terms added and the lowest of our mechanisms for each, r²SCAN+rVV10 was off by 0.33 eV on average (15% of their mean size), and too high in 4. On the same structures the error was 0.34 eV (15%) in HSE06-D3(BJ), 0.43 eV (19%) in rev-vdW-DF2, 0.49 eV (21%) in RPBE. Of 8 differences over 0.3 eV between those cases, r²SCAN+rVV10 had the right sign in 8, and was off by 0.63 eV (39%) on average. Most of the references rest on desorption peaks with an assumed prefactor, and are uncertain by about 15%. The largest misses, on diamond, are each for one mechanism. RPBE has no dispersion term, so can put a state that dispersion binds, as it does a large adsorbed molecule, far too high. The methods' agreement is therefore also counted without it."}], "members": [{"member": "at neighbouring atoms of two dimers in one row (Ge–Cl and Ge–H)", "note": "Its own record lists a doubt. Its saddle is very loose, or another motion's.", "r²SCAN+rVV10": 2.08, "HSE06-D3(BJ)": 2.04, "rev-vdW-DF2": 1.69, "RPBE": 1.7, "ωB97M-V on a cluster": 2.11}, {"member": "at the two atoms of one dimer (Ge–Cl and Ge–H)", "r²SCAN+rVV10": 1.83, "HSE06-D3(BJ)": 1.82, "rev-vdW-DF2": 1.53, "RPBE": 1.55, "ωB97M-V on a cluster": 2.01}, {"member": "with both atoms from the first of two neighbouring top atoms that aren't dimerised (GeH–Cl and GeH–H)", "r²SCAN+rVV10": 1.85, "CCSD(T) on a cluster": 2.11, "HSE06-D3(BJ)": 1.94, "rev-vdW-DF2": 1.59, "RPBE": 1.54, "ωB97M-V": 2.15}, {"member": "with one atom from each of two neighbouring top atoms that aren't dimerised (GeH–Cl and GeH–H)", "note": "No path was found."}], "agreement": {"margin": 0.03, "all methods but RPBE and ωB97M-V on a cluster and CCSD(T) on a cluster": {"on_each_member's_sign": {"agree": 3, "disagree": 0}, "on_each_pair's_order": {"agree": 2, "disagree": 0, "too_close_to_tell": 1}}, "all methods": {"on_each_member's_sign": {"agree": 3, "disagree": 0}, "on_each_pair's_order": {"agree": 2, "disagree": 0, "too_close_to_tell": 1}}, "HSE06-D3(BJ) against r²SCAN+rVV10": {"on_each_member's_sign": {"agree": 3, "disagree": 0}, "on_each_pair's_order": {"agree": 2, "disagree": 0, "too_close_to_tell": 1}, "mean_difference": 0.0133, "mean_absolute_difference_as_percent_of_the_mean_size": 2.4, "mean_absolute_difference_in_changes_between_members_as_percent_of_their_mean_size": 52.0}, "rev-vdW-DF2 against r²SCAN+rVV10": {"on_each_member's_sign": {"agree": 3, "disagree": 0}, "on_each_pair's_order": {"agree": 2, "disagree": 0, "too_close_to_tell": 1}, "mean_difference": -0.317, "mean_absolute_difference_as_percent_of_the_mean_size": 16.5, "mean_absolute_difference_in_changes_between_members_as_percent_of_their_mean_size": 52.0}, "RPBE against r²SCAN+rVV10": {"on_each_member's_sign": {"agree": 3, "disagree": 0}, "on_each_pair's_order": {"agree": 2, "disagree": 0, "too_close_to_tell": 1}, "mean_difference": -0.323, "mean_absolute_difference_as_percent_of_the_mean_size": 16.8, "mean_absolute_difference_in_changes_between_members_as_percent_of_their_mean_size": 40.0}, "ωB97M-V on a cluster against r²SCAN+rVV10": {"on_each_member's_sign": {"agree": 2, "disagree": 0}, "on_each_pair's_order": {"agree": 1, "disagree": 0}, "mean_difference": 0.105, "mean_absolute_difference_as_percent_of_the_mean_size": 5.4, "mean_absolute_difference_in_changes_between_members_as_percent_of_their_mean_size": 60.0}}}, {"quantity": "the largest rise on the whole way from the reactants to the products, any desorption included, in eV", "methods_and_checks": [{"for": ["at neighbouring atoms of two dimers in one row (Ge–Cl and Ge–H)", "at the two atoms of one dimer (Ge–Cl and Ge–H)", "with both atoms from the first of two neighbouring top atoms that aren't dimerised (GeH–Cl and GeH–H)"], "about": "Plane-wave PAW DFT on slabs in the DFT code, with no zero-point terms. A learned potential proposed the structures, r²SCAN+rVV10 converged them, and any other method is a single point on those. This sort of step missed our check against measurements. Against 6 measured barriers to the desorption of H₂ from Si, Ge and diamond, and of HCl and HBr from Ge, with zero-point terms added and the lowest of our mechanisms for each, r²SCAN+rVV10 was off by 0.33 eV on average (15% of their mean size), and too high in 4. On the same structures the error was 0.34 eV (15%) in HSE06-D3(BJ), 0.43 eV (19%) in rev-vdW-DF2, 0.49 eV (21%) in RPBE. Of 8 differences over 0.3 eV between those cases, r²SCAN+rVV10 had the right sign in 8, and was off by 0.63 eV (39%) on average. Most of the references rest on desorption peaks with an assumed prefactor, and are uncertain by about 15%. The largest misses, on diamond, are each for one mechanism. RPBE has no dispersion term, so can put a state that dispersion binds, as it does a large adsorbed molecule, far too high. The methods' agreement is therefore also counted without it. A value “on a cluster” is a hybrid's on the slab, corrected to the named method on a cluster that is cut from it, and so isn't independent of that hybrid's."}, {"for": ["with one atom from each of two neighbouring top atoms that aren't dimerised (GeH–Cl and GeH–H)"], "about": "Plane-wave PAW DFT on slabs in the DFT code, with no zero-point terms. A learned potential proposed the structures, r²SCAN+rVV10 converged them, and any other method is a single point on those. This sort of step missed our check against measurements. Against 6 measured barriers to the desorption of H₂ from Si, Ge and diamond, and of HCl and HBr from Ge, with zero-point terms added and the lowest of our mechanisms for each, r²SCAN+rVV10 was off by 0.33 eV on average (15% of their mean size), and too high in 4. On the same structures the error was 0.34 eV (15%) in HSE06-D3(BJ), 0.43 eV (19%) in rev-vdW-DF2, 0.49 eV (21%) in RPBE. Of 8 differences over 0.3 eV between those cases, r²SCAN+rVV10 had the right sign in 8, and was off by 0.63 eV (39%) on average. Most of the references rest on desorption peaks with an assumed prefactor, and are uncertain by about 15%. The largest misses, on diamond, are each for one mechanism. RPBE has no dispersion term, so can put a state that dispersion binds, as it does a large adsorbed molecule, far too high. The methods' agreement is therefore also counted without it."}], "members": [{"member": "at neighbouring atoms of two dimers in one row (Ge–Cl and Ge–H)", "note": "Its own record lists a doubt.", "r²SCAN+rVV10": 2.42, "HSE06-D3(BJ)": 2.41, "rev-vdW-DF2": 1.99, "RPBE": 1.7, "ωB97M-V on a cluster": 2.51}, {"member": "at the two atoms of one dimer (Ge–Cl and Ge–H)", "r²SCAN+rVV10": 2.13, "HSE06-D3(BJ)": 2.1, "rev-vdW-DF2": 1.73, "RPBE": 1.55, "ωB97M-V on a cluster": 2.16}, {"member": "with both atoms from the first of two neighbouring top atoms that aren't dimerised (GeH–Cl and GeH–H)", "r²SCAN+rVV10": 1.85, "CCSD(T) on a cluster": 2.11, "HSE06-D3(BJ)": 1.94, "rev-vdW-DF2": 1.59, "RPBE": 1.54, "ωB97M-V": 2.15}, {"member": "with one atom from each of two neighbouring top atoms that aren't dimerised (GeH–Cl and GeH–H)", "note": "No path was found."}], "agreement": {"margin": 0.03, "all methods but RPBE and ωB97M-V on a cluster and CCSD(T) on a cluster": {"on_each_member's_sign": {"agree": 3, "disagree": 0}, "on_each_pair's_order": {"agree": 3, "disagree": 0}}, "all methods": {"on_each_member's_sign": {"agree": 3, "disagree": 0}, "on_each_pair's_order": {"agree": 2, "disagree": 0, "too_close_to_tell": 1}}, "HSE06-D3(BJ) against r²SCAN+rVV10": {"on_each_member's_sign": {"agree": 3, "disagree": 0}, "on_each_pair's_order": {"agree": 3, "disagree": 0}, "mean_difference": 0.0167, "mean_absolute_difference_as_percent_of_the_mean_size": 2.0, "mean_absolute_difference_in_changes_between_members_as_percent_of_their_mean_size": 21.1}, "rev-vdW-DF2 against r²SCAN+rVV10": {"on_each_member's_sign": {"agree": 3, "disagree": 0}, "on_each_pair's_order": {"agree": 3, "disagree": 0}, "mean_difference": -0.363, "mean_absolute_difference_as_percent_of_the_mean_size": 17.0, "mean_absolute_difference_in_changes_between_members_as_percent_of_their_mean_size": 29.8}, "RPBE against r²SCAN+rVV10": {"on_each_member's_sign": {"agree": 3, "disagree": 0}, "on_each_pair's_order": {"agree": 2, "disagree": 0, "too_close_to_tell": 1}, "mean_difference": -0.537, "mean_absolute_difference_as_percent_of_the_mean_size": 25.2, "mean_absolute_difference_in_changes_between_members_as_percent_of_their_mean_size": 71.9}, "ωB97M-V on a cluster against r²SCAN+rVV10": {"on_each_member's_sign": {"agree": 2, "disagree": 0}, "on_each_pair's_order": {"agree": 1, "disagree": 0}, "mean_difference": 0.06, "mean_absolute_difference_as_percent_of_the_mean_size": 2.6, "mean_absolute_difference_in_changes_between_members_as_percent_of_their_mean_size": 20.7}}}, {"quantity": "the reaction energy, in eV", "methods_and_checks": [{"for": ["at neighbouring atoms of two dimers in one row (Ge–Cl and Ge–H)", "at the two atoms of one dimer (Ge–Cl and Ge–H)", "with both atoms from the first of two neighbouring top atoms that aren't dimerised (GeH–Cl and GeH–H)"], "about": "Plane-wave PAW DFT on slabs in the DFT code, with no zero-point terms. A learned potential proposed the structures, r²SCAN+rVV10 converged them, and any other method is a single point on those. This sort of step missed our check against measurements. Against 6 measured barriers to the desorption of H₂ from Si, Ge and diamond, and of HCl and HBr from Ge, with zero-point terms added and the lowest of our mechanisms for each, r²SCAN+rVV10 was off by 0.33 eV on average (15% of their mean size), and too high in 4. On the same structures the error was 0.34 eV (15%) in HSE06-D3(BJ), 0.43 eV (19%) in rev-vdW-DF2, 0.49 eV (21%) in RPBE. Of 8 differences over 0.3 eV between those cases, r²SCAN+rVV10 had the right sign in 8, and was off by 0.63 eV (39%) on average. Most of the references rest on desorption peaks with an assumed prefactor, and are uncertain by about 15%. The largest misses, on diamond, are each for one mechanism. RPBE has no dispersion term, so can put a state that dispersion binds, as it does a large adsorbed molecule, far too high. The methods' agreement is therefore also counted without it. A value “on a cluster” is a hybrid's on the slab, corrected to the named method on a cluster that is cut from it, and so isn't independent of that hybrid's."}, {"for": ["with one atom from each of two neighbouring top atoms that aren't dimerised (GeH–Cl and GeH–H)"], "about": "Plane-wave PAW DFT on slabs in the DFT code, with no zero-point terms. A learned potential proposed the structures, r²SCAN+rVV10 converged them, and any other method is a single point on those. This sort of step missed our check against measurements. Against 6 measured barriers to the desorption of H₂ from Si, Ge and diamond, and of HCl and HBr from Ge, with zero-point terms added and the lowest of our mechanisms for each, r²SCAN+rVV10 was off by 0.33 eV on average (15% of their mean size), and too high in 4. On the same structures the error was 0.34 eV (15%) in HSE06-D3(BJ), 0.43 eV (19%) in rev-vdW-DF2, 0.49 eV (21%) in RPBE. Of 8 differences over 0.3 eV between those cases, r²SCAN+rVV10 had the right sign in 8, and was off by 0.63 eV (39%) on average. Most of the references rest on desorption peaks with an assumed prefactor, and are uncertain by about 15%. The largest misses, on diamond, are each for one mechanism. RPBE has no dispersion term, so can put a state that dispersion binds, as it does a large adsorbed molecule, far too high. The methods' agreement is therefore also counted without it."}], "members": [{"member": "at neighbouring atoms of two dimers in one row (Ge–Cl and Ge–H)", "note": "Its own record lists a doubt.", "r²SCAN+rVV10": 2.42, "HSE06-D3(BJ)": 2.41, "rev-vdW-DF2": 1.99, "RPBE": 1.7, "ωB97M-V on a cluster": 2.51}, {"member": "at the two atoms of one dimer (Ge–Cl and Ge–H)", "r²SCAN+rVV10": 2.13, "HSE06-D3(BJ)": 2.1, "rev-vdW-DF2": 1.73, "RPBE": 1.42, "ωB97M-V on a cluster": 2.16}, {"member": "with both atoms from the first of two neighbouring top atoms that aren't dimerised (GeH–Cl and GeH–H)", "r²SCAN+rVV10": 1.41, "CCSD(T) on a cluster": 1.51, "HSE06-D3(BJ)": 1.42, "rev-vdW-DF2": 1.11, "RPBE": 0.73, "ωB97M-V": 1.51}, {"member": "with one atom from each of two neighbouring top atoms that aren't dimerised (GeH–Cl and GeH–H)", "r²SCAN+rVV10": 0.5, "HSE06-D3(BJ)": 0.52, "rev-vdW-DF2": 0.44, "RPBE": 0.02, "ωB97M-V": 0.53}], "agreement": {"margin": 0.03, "all methods but RPBE and ωB97M-V on a cluster and CCSD(T) on a cluster": {"on_each_member's_sign": {"agree": 4, "disagree": 0}, "on_each_pair's_order": {"agree": 6, "disagree": 0}}, "all methods": {"on_each_member's_sign": {"agree": 3, "disagree": 0, "too_close_to_tell": 1}, "on_each_pair's_order": {"agree": 6, "disagree": 0}}, "HSE06-D3(BJ) against r²SCAN+rVV10": {"on_each_member's_sign": {"agree": 4, "disagree": 0}, "on_each_pair's_order": {"agree": 6, "disagree": 0}, "mean_difference": -0.0025, "mean_absolute_difference_as_percent_of_the_mean_size": 1.1, "mean_absolute_difference_in_changes_between_members_as_percent_of_their_mean_size": 2.6}, "rev-vdW-DF2 against r²SCAN+rVV10": {"on_each_member's_sign": {"agree": 4, "disagree": 0}, "on_each_pair's_order": {"agree": 6, "disagree": 0}, "mean_difference": -0.297, "mean_absolute_difference_as_percent_of_the_mean_size": 18.4, "mean_absolute_difference_in_changes_between_members_as_percent_of_their_mean_size": 18.7}, "ωB97M-V against r²SCAN+rVV10": {"on_each_member's_sign": {"agree": 2, "disagree": 0}, "on_each_pair's_order": {"agree": 1, "disagree": 0}, "mean_difference": 0.065, "mean_absolute_difference_as_percent_of_the_mean_size": 6.8, "mean_absolute_difference_in_changes_between_members_as_percent_of_their_mean_size": 7.7}, "RPBE against r²SCAN+rVV10": {"on_each_member's_sign": {"agree": 3, "disagree": 0, "too_close_to_tell": 1}, "on_each_pair's_order": {"agree": 6, "disagree": 0}, "mean_difference": -0.647, "mean_absolute_difference_as_percent_of_the_mean_size": 40.1, "mean_absolute_difference_in_changes_between_members_as_percent_of_their_mean_size": 11.6}, "ωB97M-V on a cluster against r²SCAN+rVV10": {"on_each_member's_sign": {"agree": 2, "disagree": 0}, "on_each_pair's_order": {"agree": 1, "disagree": 0}, "mean_difference": 0.06, "mean_absolute_difference_as_percent_of_the_mean_size": 2.6, "mean_absolute_difference_in_changes_between_members_as_percent_of_their_mean_size": 20.7}}}]}